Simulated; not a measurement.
{"formula": "Sr2GaBiSb", "space_group": "Pmmn", "property": "relaxed structure and formation energy", "method": {"name": "r²SCAN+rVV10", "program": "dft"}, "notes": ["The values with spin–orbit coupling rest on a further run, with no atom moved. All the others leave it out.", "The hull is built from a list of measured and predicted phases of these elements, in the same method. Most of those were relaxed by a learned potential and then loosely by DFT, which in a few left the potential's cell as it was.", "Without spin–orbit coupling, which lowers free atoms of Tl, Pb, Bi and Po, the cohesive energy is too high.", "The states at the Fermi level are averaged over about 0.1 eV.", "Our list of phases has no other structure of this formula, so none was compared."], "structure": {"origin_choice": 2, "cell": {"a": 4.988, "b": 8.501, "c": 7.897}, "sites": [["Sr", "4e", 0.25, 0.5068, 0.2302], ["Ga", "2a", 0.25, 0.25, 0.5702], ["Bi", "2b", 0.25, 0.75, 0.5893], ["Sb", "2a", 0.25, 0.25, 0.9036]], "relaxed_in": "r²SCAN+rVV10", "before_relaxation": {"source": "a calculated one from the Alexandria database", "space_group": "P2_1/m", "cell": {"a": 8.232, "b": 5.073, "c": 8.272, "beta": 91.12}, "sites": [["Sr", "2e", 0.2058, 0.25, 0.4961], ["Sr", "2e", 0.2365, 0.25, 0.0057], ["Ga", "2e", 0.577, 0.25, 0.6611], ["Bi", "2e", 0.5849, 0.25, 0.2644], ["Sb", "2e", 0.8992, 0.25, 0.7602]]}}, "values": {"formation_energy_eV_per_atom": -0.849, "energy_above_hull_meV_per_atom": 79, "cohesive_energy_eV_per_atom": 3.3, "band_gap_eV": 0.0, "states_at_fermi_level_per_eV_per_atom": 0.35, "unenhanced_sommerfeld_coefficient_mJ_per_K2_per_mol_of_atoms": 0.82, "density_g_per_cm3": 5.71, "volume_Å3_per_atom": 33.48, "magnetic_order": "none", "formation_energy_with_spin_orbit_eV_per_atom": -0.849, "band_gap_with_spin_orbit_eV": 0.0, "states_at_fermi_level_with_spin_orbit_per_eV_per_atom": 0.34, "dimensions_of_bonding": 3, "is_polar": false, "nearest_neighbours_Å": {"Ga–Sb": 2.63, "Ga–Bi": 2.79, "Sr–Sb": 3.38}, "neighbours": {"Sr": "3 Sb (1 at 3.38 and 2 at 3.41 Å), 3 Ga (1 at 3.46 and 2 at 3.60 Å) and 3 Bi (1 at 3.51 and 2 at 3.61 Å)", "Ga": "1 Sb at 2.63 Å, 2 Bi at 2.79 Å and 6 Sr (2 at 3.46 and 4 at 3.60 Å)", "Bi": "2 Ga at 2.79 Å (126° apart) and 6 Sr (2 at 3.51 and 4 at 3.61 Å)", "Sb": "1 Ga at 2.63 Å and 6 Sr (2 at 3.38 and 4 at 3.41 Å)"}, "lowest_mixture_of_other_formulas": [{"formula": "Sr3GaSb3", "space_group": "P2_1/c", "share_of_atoms": 0.467, "formation_energy_eV_per_atom": -1.065, "structure_is_from": "the Materials Project"}, {"formula": "Sr3GaBi3", "space_group": "Cmce", "share_of_atoms": 0.311, "formation_energy_eV_per_atom": -0.903, "structure_is_by_analogy": true}, {"formula": "Sr2Bi3", "space_group": "Pnna", "share_of_atoms": 0.111, "formation_energy_eV_per_atom": -0.855, "structure_is_from": "the Materials Project"}, {"formula": "SrGa4", "space_group": "I4/mmm", "share_of_atoms": 0.111, "formation_energy_eV_per_atom": -0.492, "structure_is_from": "the Materials Project"}], "energy_above_that_mixture_meV_per_atom": 79}, "notes_on_the_results": {"notes": ["DFT reaches this structure both by itself and after a learned potential has taken the relaxation's first steps. No distortion of lower symmetry was looked for, except any that an order of spins or orbitals brings, so the crystal may be unstable against one.", "The crystal's relaxation began in space group P2_1/m with 10 atoms in the primitive cell, and ended within 0.03 Å of the higher symmetry of space group Pmmn.", "The formation energy is relative to fcc Sr (ferromagnetic in r²SCAN+rVV10, unlike the real metal; the moments lower that metal by about 8 meV per Sr atom), α-Ga, rhombohedral Bi and rhombohedral Sb.", "No lower state came from starting with parallel or opposed spins."], "on_the_method": {"known_error": "On compounds with a large volume per atom in our tests, it missed measured formation enthalpies by 0.06 eV per atom and volumes by 1.7% on average. Its competing phases and elements may have used any of our builds. Put on one zero, their energies agreed within 0.13 meV per atom in nine of ten, but about one magnetic run in fifty ended in another state."}}, "run_times": {"relaxation_and_ground_state": ["The learned potential PET-MAD, first guess at the structure, which DFT may not use (10 atoms): 20 s on 4 vCPUs (AMD EPYC).", "r²SCAN+rVV10 single point, 4 runs (10 atoms): from 12 s (90 k-points, light settings) to 21 s (24 k-points, spin-polarised) on 4 vCPUs (AMD EPYC), summing to 69 s.", "r²SCAN+rVV10 single point, 9 runs (light settings): from 7 s (10 atoms, 120 k-points) to 26 s (20 atoms, 60 k-points, spin-polarised) on 16 vCPUs (AMD EPYC), summing to 2.2 min.", "r²SCAN+rVV10 relaxation, 4 runs (10 atoms): from 18 s (48 k-points, 11 steps) to 26 s (280 k-points, 5 steps) on 16 vCPUs (AMD EPYC), summing to 85 s.", "r²SCAN+rVV10 single point with band energies (10 atoms, 144 k-points, bands at 210 k-points): 14 s on 16 vCPUs (AMD EPYC).", "r²SCAN+rVV10 single point with density of states (10 atoms, 54 k-points, 432-point k-mesh for the density of states): 11 s on 16 vCPUs (AMD EPYC).", "r²SCAN+rVV10+SOC single point with density of states (10 atoms, 54 k-points, 432-point k-mesh for the density of states): 39 s on 16 vCPUs (AMD EPYC).", "Together these used 81 vCPU-minutes."]}}